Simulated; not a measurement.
{"formula": "BaLa2Sb2", "space_group": "P4/mbm", "property": "orbital make-up of the electronic states", "method": {"name": "r²SCAN+rVV10, with Löwdin's projections of the states", "program": "our DFT code", "known_error": "In our tests on 61 crystals, our DFT code and VASP agreed within 0.05 eV on a centre and 1 point on a share nine times in ten, but another choice of orbitals often changes a share by 10 to 60% of itself, and typically moves a centre by 0.1 eV, or by 0.3 for an early metal's d and 0.7 for a metal's p."}, "notes": ["Our DFT code projects the states on free atoms' orbitals, made orthogonal by Löwdin's method, and our own script averages over energy, so counts and shares are approximate.", "A shell's centre is the mean energy of the middle 80% of its filled states, over all its element's atoms, and its marks are the means around their 10% and 90% points. Its count includes its share of the bonds, so a formally empty shell has one too.", "Energies are from the Fermi level, and states are counted down to −12 eV, or −17 for Ba 5p, La 5d, Sb 5s and Sb 5p. A shell may have gaps between its marks, so its centre is a mean and needn't be a level. Weight in a distant band can pull a mark far out, and the centre too.", "Densities of states are of both spins, and are converged to about 5%, except beside narrow peaks and in dips. Those at the Fermi level are averaged over about 0.1 eV, so beside a steep edge they take in its tail.", "The rest of the states lies in shells that aren't named, such as most elements' outer s, or in no orbital, as between the atoms. Most metals' empty p shells aren't projected on, so their neighbours' counts and shares take in part of that weight.", "The empty d shell of Ba is projected on for the shares, and not for the counts.", "The d shells of Ba and La are wide enough to take in part of the neighbours' states, so their weight in the filled states and at the Fermi level can be too high.", "The f shell of La is empty in the free atom, so its count is mixed in from other states, and its weight in the filled states and at the Fermi level depends much on the projection.", "These states are calculated without spin–orbit coupling, which would split Ba 5p and Sb 5p.", "The remaining notes are on the crystal's structure and ground state.", "r²SCAN+rVV10 can give a metal moments that are too large, or that the real one lacks, and can choose the wrong order."], "values": {"filled_shells": {"Ba 5p": {"electrons_per_atom": 5.9, "centre_eV": -13.94, "lower_mark_eV": -14.0, "upper_mark_eV": -13.5}, "La 5d": {"electrons_per_atom": 2.2, "centre_eV": null, "lower_mark_eV": null, "upper_mark_eV": -0.2}, "La 4f": {"electrons_per_atom": 0.2, "centre_eV": -1.59, "lower_mark_eV": -3.9, "upper_mark_eV": -0.3}, "Sb 5s": {"electrons_per_atom": 1.6, "centre_eV": -9.09, "lower_mark_eV": -9.5, "upper_mark_eV": -8.5}, "Sb 5p": {"electrons_per_atom": 3.9, "centre_eV": -2.35, "lower_mark_eV": -3.5, "upper_mark_eV": -1.4}}, "states_at_the_fermi_level_per_eV_per_atom": 0.76, "mean_states_per_eV_per_atom_in_ranges_from_the_fermi_level": {"−1.5 to 0 eV": 0.46, "−0.3 to 0 eV": 0.56, "0 to 0.3 eV": 0.72, "0 to 1.5 eV": 1.41}, "shares_at_the_fermi_level_percent": {"La 5d": 62, "Ba 5d": 23, "Sb 5p": 4, "La 4f": 4, "the rest": 6}, "states_at_the_fermi_level_per_eV_per_atom_of_its_element": {"Ba 5d": 0.88, "La 5d": 1.18, "La 4f": 0.08, "Sb 5s": 0.007, "Sb 5p": 0.082}}, "structure": {"cell": {"a": 8.995, "c": 4.309}, "sites": [["Ba", "2a", 0, 0, 0], ["La", "4h", 0.1465, 0.6465, 0.5], ["Sb", "4g", 0.3505, 0.8505, 0]], "relaxed_in": "r²SCAN+rVV10", "starting_structure": "a calculated one from the Alexandria database"}, "ground_state": {"method": "r²SCAN+rVV10", "program": "our DFT code", "energy_above_hull_meV_per_atom": 110, "magnetic_order": "antiferromagnetic"}, "notes_on_the_results": {"notes": ["Part of La 5d lies far down, among the s bands, which pull its lower mark down to −6.6 eV, and can pull its centre too, which comes out at −2.05 eV, so neither is given as a value.", "Within 1.5 eV of the Fermi level the density of states, per eV and atom and averaged over about 0.1 eV, is highest (4.76) at the upper end of that range. Within 1.5 eV of the Fermi level it is lowest (0.072) at −1.05 eV."]}, "run_times": {"this_property": ["Our DFT code, r²SCAN+rVV10 single point with density of states, 4 runs (20 atoms, 4×4×4 k-mesh, 8×8×8 k-mesh for the density of states, spin-polarised): 95 s to 1.9 min each on 16 vCPUs, summing to 7.1 min.", "Of these, the runs added for the analysis of the shells (methods run: r²SCAN+rVV10) used 54 vCPU-minutes.", "Of these, the runs added for the analysis of the Fermi level (methods run: r²SCAN+rVV10) used 60 vCPU-minutes.", "A calculation may also rest on runs that weren't added for it."]}}